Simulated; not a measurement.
{"material": "amorphous SiO₂/largely crystalline HfO₂ with an oxide layer of 75% Ga and 25% Sc", "family": "dipole layers between amorphous silica and largely crystalline hafnia", "design": {"dopant": "Sc", "codopant": "Ga", "share": 75}, "added_cations_1e14_per_cm2": {"Ga": 5.44, "Sc": 1.81}, "method": "Learned potentials made this structure. NEP89 quenched the two films, and PET-MAD relaxed them, and then, with every mass set to 25 u, melted the middle of the stack at 5000 K, held it at 3200 K for 4.5 ps, cooled it to 1400 K in 9 ps and then to 100 K, and relaxed it. r²SCAN at 500 eV (PAW, Γ point, dipole correction) then relaxed it for up to 12 steps, towards 0.12 eV/Å. Atoms tagged 0 stayed where the potentials put them, and those tagged 2 moved as one body. The undoped stacks' and crystalline oxides' values were calculated beforehand in the DFT code, with the same PAW files. A threshold shift is the vacuum step of a blank, which is the same stack with a layer of HfO₂, less this stack's.", "check_against_measurements": "This method missed its check: for six elements, differences between mean shifts were 0.32 V off, where 0.25 was allowed and predicting no change gives 0.44. That supports a large change's direction, and not its size. The other quantities are unchecked. No measured shift was compared for Ga. Measured with Sc alone, in other stacks: −0.05 V for a whole film of its oxide, with fixed charge taken out (Adachi et al., ECS Transactions 11(4), 157, 2007).", "limits": "There is no silicon channel, gate metal or fixed charge, and the layer was put at the interface by hand. The potentials have no explicit long-range electrostatics. PET-MAD's energies favour large dipoles more than r²SCAN's do, so it probably exaggerates differences between layers. The slab's free faces can set its gap. The melt's height is fixed by an assumed volume for each oxide, which the added thickness mostly repeats.", "note": "This is one small glass. Its step scatters from glass to glass by 0.6 to 1.2 V, depending on the layer, so only the mean of many is a prediction. A state's shares are as the DFT code divides it among the atoms, and another division would give other shares.", "zero_of_the_shifts": "The blank only adds HfO₂ to HfO₂, which should shift nothing, yet its vacuum step lies 0.26 ± 0.05 V from that of the stack with no layer, for an unknown cause. So the zero of these shifts is unsure by about that much, and those from the blank were mostly more negative than the measured ones.", "threshold_shift_of_all_cells_V": {"mean": 0.043, "standard_error": 0.068, "cells": 127, "mean_from_the_stack_with_no_layer": 0.308}, "r2SCAN": {"vacuum_step_hafnia_less_silica_eV": -0.87, "slab_gap_eV": 3.678, "highest_filled_state_shares": {"O": 0.96, "Si": 0.0, "Hf": 0.04, "Ga": 0.0, "Sc": 0.0}, "lowest_empty_state_shares": {"O": 0.48, "Si": 0.01, "Hf": 0.22, "Ga": 0.27, "Sc": 0.02}, "threshold_shift_V": -0.624, "largest_force_left_eV_per_angstrom": 0.095, "dopants": {"Ga": {"effective_coordination_number": 3.85, "oxygen_bond_angstrom": 1.865, "share_of_its_oxygens_on_Si": 0.35, "share_of_its_oxygens_on_Hf": 0.6}, "Sc": {"effective_coordination_number": 4.01, "oxygen_bond_angstrom": 2.015, "share_of_its_oxygens_on_Si": 0.0, "share_of_its_oxygens_on_Hf": 0.75}}, "Si_O_Si_bridges": 44, "oxygens_on_one_Si": 8, "O_O_bonds": 0}, "HSE06_on_that_structure": {"vacuum_step_hafnia_less_silica_eV": -0.94, "slab_gap_eV": 4.775}, "structure_from_the_learned_potentials": {"cell_angstrom": [10.5, 10.5, 29.0], "elements": "O Si Si O O Si Si O O Si O O Si O O O O O Si O O O O O O O O O Si O O Si O O O Si Si O O O Si O O O Si O O Si O O Si Si Si O Si O O O O Si O O Si Si Si O Si Si O O O O Hf Hf O Hf Hf O O O Hf Hf O O O O O O O O O O Hf O O O Hf Hf Hf O O O O O O Hf O Hf O O O O O O O O O Hf Hf Hf O O O Hf O O O Hf O O Hf Hf Hf O O Hf O O Hf O O Hf O Hf O Ga Ga O O Ga O O Sc O O O Sc O Ga Ga O O O Ga", "tags": "10001011111010010011000010101010111011110000100001011100011010100010011012111211221212221212222112122111222112121122222121111112121121222211112211111111111111111111", "positions_angstrom": [[10.244, 0.188, 10.043], [2.773, 7.508, 6.272], [5.548, 6.995, 7.076], [3.584, 1.217, 8.017], [2.494, 1.394, 10.349], [3.217, 6.475, 8.783], [0.038, 5.064, 10.744], [2.853, 2.855, 12.468], [4.288, 10.04, 10.235], [4.565, 9.911, 11.874], [8.318, 2.536, 9.297], [2.497, 7.604, 7.872], [2.336, 1.388, 11.97], [8.548, 8.969, 6.114], [0.393, 4.509, 6.851], [6.519, 8.461, 14.852], [6.854, 7.806, 7.588], [10.115, 5.268, 9.214], [3.865, 0.991, 9.576], [7.203, 8.244, 11.581], [9.142, 8.653, 8.685], [6.147, 5.694, 6.315], [2.276, 0.732, 5.885], [8.913, 0.657, 7.652], [1.442, 4.267, 10.918], [10.33, 0.14, 5.507], [0.776, 1.046, 12.322], [8.212, 4.478, 7.558], [9.871, 0.703, 11.547], [4.796, 1.503, 5.735], [9.198, 4.392, 11.322], [2.027, 4.667, 6.805], [2.806, 6.731, 10.33], [8.866, 10.076, 12.154], [5.071, 2.005, 9.956], [0.05, 9.358, 9.105], [5.402, 3.575, 9.802], [3.401, 0.314, 12.583], [6.086, 10.491, 12.133], [1.967, 8.268, 12.39], [6.69, 4.342, 7.015], [7.545, 0.778, 5.391], [4.416, 7.71, 6.12], [2.776, 3.269, 6.395], [7.423, 9.844, 11.397], [5.593, 3.934, 8.158], [2.401, 5.958, 5.837], [9.656, 5.201, 7.666], [9.346, 6.672, 7.056], [8.86, 1.985, 11.678], [8.824, 0.057, 6.12], [2.904, 4.256, 11.638], [1.548, 7.48, 11.076], [0.969, 8.446, 9.98], [1.202, 10.078, 6.212], [2.55, 5.073, 8.293], [4.798, 6.534, 8.437], [0.354, 6.451, 11.504], [4.147, 4.332, 10.554], [6.364, 1.635, 6.148], [6.722, 3.8, 10.759], [6.475, 1.238, 7.73], [8.244, 3.188, 10.792], [3.366, 1.736, 6.502], [7.773, 1.135, 8.714], [0.888, 9.844, 7.803], [7.454, 5.365, 14.617], [8.456, 7.984, 7.38], [6.737, 3.186, 5.903], [3.176, 5.47, 12.775], [7.452, 0.057, 9.907], [1.851, 8.677, 5.619], [4.667, 3.519, 19.479], [4.58, 2.145, 23.183], [2.766, 1.906, 16.137], [6.062, 0.763, 18.356], [9.995, 0.602, 18.258], [2.829, 0.996, 23.607], [4.216, 1.807, 18.399], [4.464, 7.076, 18.054], [2.827, 10.062, 22.08], [6.332, 10.061, 22.078], [9.871, 2.087, 19.759], [4.58, 3.398, 21.601], [6.907, 6.009, 16.044], [6.332, 8.688, 23.548], [9.83, 8.687, 23.559], [8.091, 8.65, 21.597], [1.16, 7.32, 18.328], [2.827, 6.249, 23.608], [6.737, 8.022, 17.526], [4.58, 0.673, 21.792], [9.827, 4.807, 22.084], [8.079, 5.926, 21.788], [6.331, 0.996, 23.606], [6.496, 9.826, 19.75], [8.106, 8.702, 19.37], [4.579, 7.395, 23.18], [1.036, 3.274, 19.532], [1.071, 8.649, 21.597], [8.082, 3.4, 21.599], [9.672, 9.864, 19.895], [8.342, 6.691, 18.989], [6.4, 1.927, 16.587], [1.079, 0.677, 21.791], [2.826, 4.809, 22.086], [4.578, 5.923, 21.793], [8.113, 3.014, 19.557], [6.253, 2.229, 19.8], [6.331, 3.437, 23.554], [9.673, 2.042, 16.598], [8.082, 0.676, 21.788], [6.335, 5.889, 13.468], [9.888, 4.619, 19.956], [1.078, 3.398, 21.604], [2.825, 8.689, 23.548], [6.329, 6.248, 23.607], [8.082, 2.143, 23.182], [6.329, 4.81, 22.083], [6.502, 5.824, 18.083], [4.58, 8.648, 21.597], [0.763, 4.313, 17.774], [0.908, 10.286, 16.978], [4.938, 8.233, 16.394], [9.086, 9.112, 17.567], [8.035, 1.216, 18.394], [1.326, 7.077, 14.88], [8.081, 7.395, 23.179], [0.573, 4.197, 14.83], [9.825, 3.435, 23.558], [8.206, 7.981, 15.925], [2.834, 0.32, 17.551], [1.076, 7.396, 23.181], [2.82, 4.264, 19.902], [9.826, 6.244, 23.609], [9.83, 10.057, 22.082], [9.829, 0.992, 23.609], [1.077, 5.924, 21.793], [0.685, 8.386, 16.388], [9.803, 6.61, 16.55], [6.285, 4.836, 19.907], [10.192, 5.934, 18.412], [2.829, 3.438, 23.559], [1.078, 2.142, 23.186], [5.059, 4.369, 17.671], [10.436, 5.834, 14.823], [4.595, 5.337, 14.007], [7.862, 3.848, 14.821], [9.744, 8.857, 15.123], [6.269, 7.832, 13.082], [4.132, 6.97, 14.836], [4.87, 10.141, 17.054], [0.954, 2.911, 16.184], [4.574, 8.418, 12.563], [8.718, 6.365, 14.277], [1.43, 1.635, 18.477], [4.6, 2.827, 16.306], [2.903, 9.674, 19.295], [8.004, 2.855, 16.38], [2.73, 7.304, 13.672], [7.972, 4.17, 17.855], [4.789, 3.777, 14.712], [2.842, 8.724, 16.662], [2.914, 7.993, 18.593]]}, "structure_after_r2SCAN": {"cell_angstrom": [10.5, 10.5, 29.0], "elements": "O Si Si O O Si Si O O Si O O Si O O O O O Si O O O O O O O O O Si O O Si O O O Si Si O O O Si O O O Si O O Si O O Si Si Si O Si O O O O Si O O Si Si Si O Si Si O O O O Hf Hf O Hf Hf O O O Hf Hf O O O O O O O O O O Hf O O O Hf Hf Hf O O O O O O Hf O Hf O O O O O O O O O Hf Hf Hf O O O Hf O O O Hf O O Hf Hf Hf O O Hf O O Hf O O Hf O Hf O Ga Ga O O Ga O O Sc O O O Sc O Ga Ga O O O Ga", "tags": "10001011111010010011000010101010111011110000100001011100011010100010011012111211221212221212222112122111222112121122222121111112121121222211112211111111111111111111", "positions_angstrom": [[10.267, 0.175, 10.046], [2.773, 7.508, 6.272], [5.548, 6.995, 7.076], [3.584, 1.217, 8.017], [2.495, 1.292, 10.333], [3.217, 6.475, 8.783], [0.042, 5.013, 10.731], [2.845, 2.757, 12.417], [4.305, 9.97, 10.174], [4.586, 9.816, 11.804], [8.332, 2.525, 9.301], [2.497, 7.604, 7.872], [2.348, 1.278, 11.952], [8.548, 8.969, 6.114], [0.393, 4.509, 6.851], [6.691, 8.293, 14.541], [6.854, 7.806, 7.588], [10.115, 5.268, 9.214], [3.878, 0.936, 9.559], [7.222, 8.18, 11.34], [9.142, 8.653, 8.685], [6.147, 5.694, 6.315], [2.276, 0.732, 5.885], [8.913, 0.657, 7.652], [1.427, 4.176, 10.859], [10.33, 0.14, 5.507], [0.793, 0.943, 12.335], [8.212, 4.478, 7.558], [9.876, 0.648, 11.556], [4.796, 1.503, 5.735], [9.193, 4.36, 11.314], [2.027, 4.667, 6.805], [2.807, 6.713, 10.322], [8.85, 10.017, 12.116], [5.09, 1.937, 9.952], [0.05, 9.358, 9.105], [5.408, 3.512, 9.782], [3.438, 0.214, 12.545], [6.098, 10.388, 12.09], [2.014, 8.251, 12.337], [6.69, 4.342, 7.015], [7.545, 0.778, 5.391], [4.416, 7.71, 6.12], [2.776, 3.269, 6.395], [7.432, 9.784, 11.322], [5.593, 3.934, 8.158], [2.401, 5.958, 5.837], [9.656, 5.201, 7.666], [9.346, 6.672, 7.056], [8.885, 1.942, 11.678], [8.824, 0.057, 6.12], [2.892, 4.142, 11.567], [1.537, 7.445, 11.061], [0.904, 8.363, 9.958], [1.202, 10.078, 6.212], [2.55, 5.073, 8.293], [4.798, 6.534, 8.437], [0.4, 6.367, 11.541], [4.12, 4.238, 10.478], [6.364, 1.635, 6.148], [6.714, 3.734, 10.764], [6.475, 1.238, 7.73], [8.245, 3.146, 10.806], [3.366, 1.736, 6.502], [7.773, 1.135, 8.714], [0.888, 9.844, 7.803], [7.623, 5.173, 14.225], [8.456, 7.984, 7.38], [6.737, 3.186, 5.903], [3.24, 5.356, 12.652], [7.457, 0.054, 9.878], [1.851, 8.677, 5.619], [4.861, 3.289, 19.06], [4.777, 1.874, 22.758], [2.943, 1.698, 15.744], [6.267, 0.543, 17.962], [10.181, 0.369, 17.856], [3.026, 0.725, 23.182], [4.404, 1.596, 17.984], [4.648, 6.884, 17.744], [3.023, 9.791, 21.655], [6.529, 9.79, 21.653], [10.064, 1.847, 19.335], [4.776, 3.127, 21.176], [7.087, 5.792, 15.66], [6.528, 8.417, 23.123], [10.026, 8.416, 23.134], [8.287, 8.379, 21.172], [1.335, 7.082, 17.974], [3.024, 5.978, 23.183], [6.942, 7.782, 17.184], [4.776, 0.402, 21.367], [10.024, 4.536, 21.659], [8.276, 5.655, 21.363], [6.527, 0.725, 23.181], [6.692, 9.593, 19.342], [8.298, 8.452, 18.978], [4.776, 7.124, 22.755], [1.231, 3.033, 19.112], [1.268, 8.378, 21.172], [8.278, 3.129, 21.174], [9.872, 9.616, 19.481], [8.553, 6.449, 18.614], [6.61, 1.718, 16.192], [1.275, 0.406, 21.366], [3.023, 4.538, 21.661], [4.775, 5.652, 21.368], [8.313, 2.78, 19.137], [6.451, 2.001, 19.374], [6.528, 3.166, 23.129], [9.847, 1.824, 16.179], [8.278, 0.405, 21.363], [6.464, 5.727, 13.123], [10.069, 4.358, 19.535], [1.275, 3.127, 21.179], [3.022, 8.418, 23.123], [6.526, 5.977, 23.182], [8.278, 1.872, 22.757], [6.526, 4.538, 21.658], [6.714, 5.578, 17.693], [4.777, 8.377, 21.172], [0.952, 4.072, 17.355], [1.093, 10.092, 16.544], [5.136, 8.032, 16.102], [9.305, 8.865, 17.168], [8.232, 0.964, 17.987], [1.538, 6.82, 14.629], [8.278, 7.124, 22.754], [0.703, 3.995, 14.414], [10.022, 3.164, 23.133], [8.405, 7.771, 15.543], [3.012, 0.11, 17.156], [1.273, 7.125, 22.756], [3.012, 4.01, 19.481], [10.023, 5.973, 23.184], [10.026, 9.786, 21.657], [10.026, 0.721, 23.184], [1.274, 5.653, 21.368], [0.857, 8.171, 16.053], [9.955, 6.367, 16.174], [6.505, 4.577, 19.493], [10.381, 5.685, 18.007], [3.026, 3.167, 23.134], [1.275, 1.871, 22.761], [5.255, 4.15, 17.258], [10.609, 5.651, 14.434], [4.755, 5.16, 13.769], [8.025, 3.648, 14.384], [9.951, 8.606, 14.731], [6.339, 7.646, 12.824], [4.339, 6.776, 14.599], [5.054, 9.954, 16.661], [1.119, 2.698, 15.755], [4.61, 8.293, 12.431], [8.88, 6.174, 13.893], [1.629, 1.386, 18.095], [4.797, 2.578, 15.904], [3.068, 9.473, 18.922], [8.197, 2.646, 15.934], [2.935, 7.187, 13.453], [8.183, 3.945, 17.425], [5.025, 3.56, 14.324], [3.023, 8.517, 16.318], [3.082, 7.779, 18.245]]}, "run_times": ["melt and quench of 2 cells with the learned potential PET-MAD, 64 runs (164 atoms): 2,055 to 5,384 s each on 4 vCPUs (AMD EPYC, Intel Xeon).", "r²SCAN relaxation, 128 runs (164 atoms): 103 to 858 s each on 16 vCPUs (AMD EPYC, Intel Xeon).", "HSE06 single point, 4 runs (164 atoms): 388 to 704 s each on 16 vCPUs (AMD EPYC, Intel Xeon)."]}